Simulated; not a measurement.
{"formula": "SrNbO2N", "space_group": "Ima2", "property": "second-order optical susceptibility", "method": {"name": "r²SCAN perturbation theory to third order, for the electrons at low frequency with the ions held", "program": "The DFT code, with our own scripts for the figures over directions", "known_error": "In our tests on 17 crystals with gaps over 1.5 eV in r²SCAN, a main entry was typically 15% from the one measured with infrared light and at worst 3 times it, in NaNO₂, and small entries were far rougher."}, "notes": ["The response has local fields but no excitons, and keeps r²SCAN's own gap, which is about 1.9 eV on its k-mesh, though a mesh can miss the band edges.", "d is half of χ⁽²⁾, in Voigt's notation with x, y and z along a, b and c. Symmetry, and Kleinman's at low frequency, gives the entries that aren't listed, and all change sign in the inverted crystal.", "A powder's d is Kurtz and Perry's root mean square over orientations, which ignores phase matching. The largest d is a size, without its sign.", "Miller's ratio is the powder's d over the cube of the mean linear susceptibility.", "The remaining notes are on the crystal's structure and ground state.", "The gap in r²SCAN is typically 20 to 30% too narrow, by our tests."], "caution": "Some of these results are doubtful; see the notes after them.", "values": {"powder_d_pm_per_V": 26.1, "largest_d_with_pump_and_harmonic_polarised_alike_pm_per_V": 40.4, "light_polarised_for_that_d": "along c", "d_pm_per_V": {"d33": -40.4, "d32": -19.3, "d31": -11.0}, "refractive_indices_for_light_polarised": {"along a": 2.333, "along b": 2.46, "along c": 2.496}, "miller_ratio_pm_per_V": 0.22}, "structure": {"cell": {"a": 7.995, "b": 5.768, "c": 5.832}, "sites": [["Sr", "4a", 0, 0, 0], ["Nb", "4b", 0.25, 0.0134, 0.5003], ["O", "4a", 0, 0, 0.4517], ["O", "4b", 0.25, 0.7204, 0.6688], ["N", "4b", 0.25, 0.2218, 0.7397]], "relaxed_in": "r²SCAN", "starting_structure": "a calculated one from the Open Quantum Materials Database"}, "ground_state": {"method": "r²SCAN", "program": "dft", "energy_above_hull_meV_per_atom": 0, "magnetic_order": "none"}, "notes_on_the_results": {"notes": ["A vibration at Γ is imaginary, at 83i cm⁻¹, so in r²SCAN the crystal would distort, unless zero-point motion or heat holds it. The values are for the structure as it stands."]}, "run_times": {"this_property": ["r²SCAN DFPT Raman tensors and χ⁽²⁾ with their ground state (10 atoms, 4×4×4 k-mesh, 7×7×7 k-mesh for the density and further k-points of its own for the field's response): 1.8 min on 16 vCPUs (AMD EPYC)."]}}